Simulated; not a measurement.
{"formula": "Ni7Pt2Cu", "space_group": "P-1", "property": "electric field gradients and quadrupole couplings", "method": {"name": "r²SCAN", "program": "our DFT code", "known_error": "These runs use our DFT code's usual PAW data, as the ground state did."}, "notes": ["The gradients are for atoms at rest. Vzz is the tensor's principal value of largest size. A coupling is the size of eQVzz/h, for the isotope's tabulated quadrupole moment Q (Stone, IAEA, INDC(NDS)-0833, 2021). A site's number counts its element's sites in the structure's order.", "Spin–orbit coupling is left out, which can move the gradients at and beside Pt. In our tests it moved some heavy elements' by next to nothing, and Bi's in Bi₂Se₃ by over half.", "We haven't compared a gradient at Pt with measurement, so the known error doesn't cover it.", "The gradients are those of the magnetic state, whose order, uneven filling of the orbitals or slight distortion can give a site a gradient or an asymmetry that the structure's symmetry forbids. Where it makes a site's atoms differ, the largest is given. An NQR line leaves out the hyperfine field of that order, which would split it.", "The remaining notes are on the crystal's structure and ground state.", "r²SCAN can give a metal moments that are too large, or that the real one lacks, and can choose the wrong order."], "caution": "Some of these results are doubtful; see the notes after them.", "values": {"sites": {"Ni1": {"Vzz_1e21_V_per_m2": -3.1, "asymmetry": 0.41, "isotope": "61Ni", "quadrupole_coupling_size_MHz": 12.1, "highest_NQR_line_MHz": 6.24}, "Ni2": {"Vzz_1e21_V_per_m2": -2.74, "asymmetry": 0.27, "isotope": "61Ni", "quadrupole_coupling_size_MHz": 10.7, "highest_NQR_line_MHz": 5.43}, "Ni3": {"Vzz_1e21_V_per_m2": -1.35, "asymmetry": 0.98, "isotope": "61Ni", "quadrupole_coupling_size_MHz": 5.27, "highest_NQR_line_MHz": 3.03}, "Ni4": {"Vzz_1e21_V_per_m2": -2.36, "asymmetry": 0.31, "isotope": "61Ni", "quadrupole_coupling_size_MHz": 9.24, "highest_NQR_line_MHz": 4.69}, "Pt": {"Vzz_1e21_V_per_m2": -1.96, "asymmetry": 0.94, "Vzz_axis": "at 12° to its shortest bond (to Ni)"}, "Cu": {"Vzz_1e21_V_per_m2": -1.48, "asymmetry": 0.85, "isotope": "63Cu", "quadrupole_coupling_size_MHz": 7.87, "highest_NQR_line_MHz": 4.38}}}, "structure": {"cell": {"a": 4.397, "b": 4.414, "c": 6.782, "alpha": 108.59, "beta": 102.27, "gamma": 99.85}, "sites": [["Ni", "1a", 0, 0, 0], ["Ni", "2i", 0.2083, 0.4017, 0.3975], ["Ni", "2i", 0.2962, 0.5944, 0.0971], ["Ni", "2i", 0.4102, 0.8038, 0.8059], ["Pt", "2i", 0.1058, 0.2073, 0.7073], ["Cu", "1f", 0.5, 0, 0.5]], "relaxed_in": "r²SCAN", "starting_structure": "a calculated one from the Alexandria database"}, "ground_state": {"method": "r²SCAN", "program": "our DFT code", "energy_above_hull_meV_per_atom": 38, "magnetic_order": "ferromagnetic"}, "notes_on_the_results": {"notes": ["By Löwdin's projections in our DFT code, Pt's d orbitals hold 9.07 electrons, and dxy + dx²−y² − (dxz + dyz)/2 − dz² is +0.03, with z along the axis of Vzz. These counts move charge from anions to cations, so they compare only between sites with like neighbours, and to about 0.03 electron. A positive imbalance makes Vzz more positive, but uneven p orbitals, which aren't counted, often outweigh it.", "The gradient at Pt is what is left of large parts that cancel.", "The gradient at Ni1, Ni2, Ni3 and Ni4 is less sure than the known error says. In our repeats of gradients over 0.3 × 10²¹ V/m² that passed our other checks, our DFT code's and VASP's sizes differed by over a quarter at 17 of 48 sites of Ni, against 4% of the sites of most other elements.", "At Ni1, Ni2, Ni3, Ni4 and Cu, a coarser mesh of k-points may change the gradient by up to a quarter, or by 0.04 × 10²¹ V/m² where it is small.", "Where the asymmetry is near 1, Vzz's sign and axis say little."]}, "run_times": {"this_property": ["Our DFT code, r²SCAN single point with electric field gradients (10 atoms, 3,680 k-points, spin-polarised): 8.3 min on 60 vCPUs (Intel Xeon).", "Our DFT code, r²SCAN single point with electric field gradients on a coarser k-mesh as a check (10 atoms, 1,728 k-points, spin-polarised): 8.3 min on 16 vCPUs (Intel Xeon).", "Our DFT code, r²SCAN single point (10 atoms, 847 k-points, spin-polarised): 4.2 min on 16 vCPUs (AMD EPYC).", "Together these used 12 vCPU-hours."]}}